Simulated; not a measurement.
{"formula": "Mg3PdCu2", "space_group": "P4/mmm", "property": "optical response and colour of a metal", "method": {"name": "r²SCAN", "program": "dft", "known_error": "In our tests on 21 metals, its reflectance near 633 nm missed the measured one by 4 percentage points in the median, but by 19 to 28 in copper, TiN and AuAl₂, and in an earlier test by 38 in VN."}, "notes": ["The spectrum is that of independent particles, without local fields or spin–orbit coupling. The free electrons' damping isn't calculated, but taken as 0.1 eV. The transitions between bands are smeared by 0.1 eV, and their lifetimes, which would smooth peaks and dips, are left out.", "A reflectance is a flat surface's at normal incidence, and the colour is that of its mirror reflection in daylight. They and ε are means over polarisations. The film is free-standing and has that mean ε, and the sunlight is AM1.5G. The sphere is far smaller than the wavelength, and a value for a range is a mean over photon energy. The dip is the lowest clear local minimum from 390 to 750 nm, and its place is only rough.", "r²SCAN puts the filled d bands of Cu too high, so any transitions from them begin too low, in a true metal by some tenths of an eV.", "The lowest plasmon is taken as the first energy at which ε₁ rises through zero with an ε₂ under 2, or under 5 if that zero is sharp. The strongest peak of energy loss can lie far higher. Over 8 eV ε₁ often grazes zero, so the plasmon can be many eV wide, and another zero could have counted. Its energy hasn't been tested against measurement."], "values": {"unscreened_plasma_energy_of_free_electrons_eV": 7.78, "least_unscreened_plasma_energy_over_polarisations_eV": 7.27, "polarisation_of_plasmon_and_onset": "none, as they are those of the mean ε", "lowest_plasmon_eV": 8.55, "interband_onset_eV": null, "reflectance_percent": {"450 nm": 67, "550 nm": 79, "633 nm": 72, "650 nm": 75}, "permittivity_at_633_nm": {"ε1": -13, "ε2": 12}, "dip_in_reflectance": {"wavelength_nm": 620, "reflectance_percent": 72}, "interband_ε2": {"0.5 eV": 46, "0.75 eV": 50, "1 eV": 23, "1.25 eV": 11, "1.5 eV": 8.6, "2 eV": 12, "3 eV": 5.8, "5 eV": 4.0}, "plasmonic_quality_−ε1/ε2_at_633_nm": 1.1, "colour_CIELAB": {"L*": 90, "a*": -4, "b*": 7, "C*": 8}, "sunlight_absorbed_by_an_opaque_piece_percent": 18, "daylight_through_a_10_nm_film_percent": 33, "width_of_hyperbolic_range_eV": 0.0, "absorption_of_a_small_sphere_in_water_um2_per_um3": {"400 to 700 nm": 20, "700 to 1350 nm": 1.9}, "mean_interband_ε2_from_800_to_2500_nm": 27}, "structure": {"cell": {"a": 3.126, "c": 9.454}, "sites": [["Mg", "1a", 0, 0, 0], ["Mg", "2g", 0, 0, 0.3321], ["Pd", "1d", 0.5, 0.5, 0.5], ["Cu", "2h", 0.5, 0.5, 0.1654]], "relaxed_in": "r²SCAN", "starting_structure": "a calculated one from the Alexandria database"}, "ground_state": {"method": "r²SCAN", "program": "dft", "energy_above_hull_meV_per_atom": 48, "magnetic_order": "none"}, "notes_on_the_results": {"notes": ["The free electrons' plasma energy is 7.78 eV (8.0 across c and 7.3 along c). With the transitions between bands, the lowest plasmon lies at 8.55 eV, where the mean ε₁ rises through zero and ε₂, with the free electrons' part, is 1.7.", "Up to 8 eV, the mean ε₂ of the transitions between bands has a local peak of 13 at 2.0 eV. It is already over 1 at 0.3 eV, the lowest energy that is looked at, so no onset is given. A clear window, in which it stays under 1 just above the plasmon, is looked for only where the plasmon lies under 5 eV.", "At 633 nm, depending on the polarisation, it reflects 71% across c and 74% along c, a contrast of 2 points by the unrounded values.", "The absorption of a small sphere of it in water has no strong, clear peak between 0.5 and 5 eV, but rises to 133 μm² per μm³ by 5 eV. The sphere's plasmon needs ε₁ near −3.5 and a small ε₂."]}, "run_times": {"this_property": ["r²SCAN single point with independent-particle optics (6 atoms, 600 k-points, 300-point k-mesh for the optics, 79 bands, k·p interpolation between the k-points): 51 s on 4 vCPUs (AMD EPYC)."]}}